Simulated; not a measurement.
{"formula": "Co2PaOsO8", "space_group": "Cmmm", "property": "Mössbauer parameters", "of": {"nucleus": "189Os"}, "method": {"name": "r²SCAN", "program": "dft", "known_error": "These runs use the DFT code's usual PAW data, as the ground state did."}, "notes": ["The parameters are for atoms at rest. Velocities are for the γ ray of 36.2 keV. They are calculated without the U, on the structure and in the magnetic order that r²SCAN+U gave. The coupling is eQVzz, for the ground level's tabulated quadrupole moment Q of +860 mb (Stone, IAEA, INDC(NDS)-0833, 2021).", "The hyperfine field rests on the calculated magnetic order, leaves out its orbital and dipolar parts, which can be as large, and isn't given as a value. It has hardly been tested at this nucleus, and may be several times off.", "The isomer shift is against a source of ¹⁸⁹Ir, from the density at the nucleus by a straight line that is fitted to the measured shifts of 5 sites. So few sites, none of them in an alloy, make the known error itself unsure, and three of them are complex ions, which we calculated in salts of our own choice. We haven't compared this nucleus's calculated couplings with measured ones.", "Spin–orbit coupling is left out, which can move the gradients at and beside Pa and Os. In our tests it moved some heavy elements' by next to nothing, and Bi's in Bi₂Se₃ by over half.", "The gradients are those of the magnetic state, whose order, uneven filling of the orbitals or slight distortion can give a site a gradient or an asymmetry that the structure's symmetry forbids.", "The gradient at Os depends on how its open d shell is filled, which spin–orbit coupling, left out here, can change. In our tests on four salts of Fe with nearly degenerate d orbitals, the splittings were mostly 1.6 to 3 times too large.", "The remaining notes are on the crystal's structure and ground state.", "Few compounds of Pa have been made, so a missing competing phase is likelier than usual.", "The magnetic orders were compared without spin–orbit coupling, which is strong on Os, and can change which is lowest.", "r²SCAN+U can choose the wrong magnetic order, or give one to a crystal that really has none."], "caution": "The crystal's structure or ground state is in some doubt; see the notes after the results.", "values": {"sites": {"Os": {"isomer_shift_mm_per_s": -1.18, "quadrupole_coupling_mm_per_s": 7.48, "Vzz_1e21_V_per_m2": 10.5, "asymmetry": 0.27, "Vzz_axis": "along b", "contact_hyperfine_field_T": null}}}, "structure": {"cell": {"a": 6.512, "b": 6.571, "c": 6.581}, "sites": [["Co", "4k", 0, 0, 0.2625], ["Pa", "2b", 0.5, 0, 0], ["Os", "2c", 0.5, 0, 0.5], ["O", "4g", 0.1913, 0, 0], ["O", "4h", 0.2209, 0, 0.5], ["O", "8n", 0, 0.3034, 0.2822]], "relaxed_in": "r²SCAN+U (U = 2.3 eV on Co)", "starting_structure": "a calculated one from the Alexandria database"}, "ground_state": {"method": "r²SCAN+U", "program": "dft", "energy_above_hull_meV_per_atom": 60, "magnetic_order": "antiferromagnetic"}, "notes_on_the_results": {"notes": ["At Os the calculation gives a contact hyperfine field of size 20.8 T.", "By Löwdin's projections in the DFT code, Os's d orbitals hold 5.57 electrons, and dxy + dx²−y² − (dxz + dyz)/2 − dz² is −0.16, with z along the axis of Vzz. These counts move charge from anions to cations, so they compare only between sites with like neighbours, and to about 0.03 electron. A positive imbalance makes Vzz more positive, but uneven p orbitals, which aren't counted, often outweigh it.", "The remaining notes are on the crystal's structure and ground state.", "The electrons with a U may settle in several states, and this is the lowest that a search found in this cell.", "The crystal has moments on Os, which has no U, and in our tests on such compounds so narrow a gap in r²SCAN+U was typically a seventh of HSE06's."]}, "run_times": {"this_property": ["r²SCAN single point with electric field gradients (24 atoms, 720 k-points, spin-polarised): 2.2 min on 16 vCPUs (Intel Xeon).", "r²SCAN single point with electric field gradients on a coarser k-mesh as a check (24 atoms, 320 k-points, spin-polarised): 55 s on 16 vCPUs (Intel Xeon).", "r²SCAN single point (24 atoms, 32 k-points, spin-polarised): 74 s on 4 vCPUs (Intel Xeon).", "r²SCAN single point, 2 runs (24 atoms, 320 k-points, spin-polarised): 73 s to 2.0 min each on 16 vCPUs (Intel Xeon).", "Together these used 1.8 vCPU-hours."]}}